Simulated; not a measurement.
{"series": "infrared bands: on α-cristobalite SiO₂(101) with 4.9 single silanols per nm²: SiMe₂(NMe₂)₂ binds at O–H and loses L as HL", "what_changes": "which ligand L reacts", "about": "These values are gathered from the members' own records, and the series may have further members that aren't given here. A pair of members is compared in the methods that have both. The methods disagree on it if two put it in opposite orders, each by more than any stated margin, and it's otherwise too close to tell if one is within that margin. Signs are counted likewise. A percentage is null where the mean size is within the margin. Agreement between methods doesn't show that they're right.", "quantities": [{"quantity": "the harmonic wavenumber of the mean C–H stretch of CH₃ on N, after the step, in cm⁻¹", "methods_and_checks": ["Plane-wave PAW DFT on slabs in VASP 6.6.1, with each method's force constants at its own minimum, for the atoms around the named group alone. In the quantity's name, M stands for an added group's central atom, A for one of the face's own atoms other than C, N, O or a chalcogen, and Hal for a halogen. A mean is over r²SCAN+rVV10's modes of that motion, by our code's assignment, whatever their phase or intensity, so neither it nor a highest mode need be where a member's band peaks. The other methods' modes are matched to those. Anharmonicity, which these values lack, lowers a stretch of H by about 4%, or more if it's hydrogen-bonded. Against 27 measured bands of groups on oxides and nitrides, mostly as powders or films, r²SCAN+rVV10's wavenumbers (with anharmonicity for stretches of H, and otherwise harmonic) are a median 1.5% off, or 27 cm⁻¹, with 11 too high. 25 are within 6%, and the worst is 9% off. Of 24 differences of 20 cm⁻¹ or more between like bands, 19 have the right sign, and their median error is 60%. 2 more measured bands couldn't be matched with a calculated one. 1 hadn't finished, and couldn't turn the verdict. That missed our marks, which were a median of 2.5%, nine in ten within 6%, four signs in five, and differences to 50%."], "members": [{"member": "Me", "r²SCAN+rVV10": 3030.0, "rev-vdW-DF2": 2945.0, "PBEsol": 2958.0}, {"member": "NMe₂", "r²SCAN+rVV10": 3042.0, "rev-vdW-DF2": 2961.0, "PBEsol": 2974.0}], "agreement": {"margin": 10.0, "all methods": {"on_each_member's_sign": {"agree": 2, "disagree": 0}, "on_each_pair's_order": {"agree": 1, "disagree": 0}}, "rev-vdW-DF2 against r²SCAN+rVV10": {"on_each_member's_sign": {"agree": 2, "disagree": 0}, "on_each_pair's_order": {"agree": 1, "disagree": 0}, "mean_difference": -83.0, "mean_absolute_difference_as_percent_of_the_mean_size": 2.7, "mean_absolute_difference_in_changes_between_members_as_percent_of_their_mean_size": 33.3}, "PBEsol against r²SCAN+rVV10": {"on_each_member's_sign": {"agree": 2, "disagree": 0}, "on_each_pair's_order": {"agree": 1, "disagree": 0}, "mean_difference": -70.0, "mean_absolute_difference_as_percent_of_the_mean_size": 2.3, "mean_absolute_difference_in_changes_between_members_as_percent_of_their_mean_size": 33.3}}}, {"quantity": "the harmonic wavenumber of the mean C–H stretch of CH₃ on M, after the step, in cm⁻¹", "methods_and_checks": ["Plane-wave PAW DFT on slabs in VASP 6.6.1, with each method's force constants at its own minimum, for the atoms around the named group alone. In the quantity's name, M stands for an added group's central atom, A for one of the face's own atoms other than C, N, O or a chalcogen, and Hal for a halogen. A mean is over r²SCAN+rVV10's modes of that motion, by our code's assignment, whatever their phase or intensity, so neither it nor a highest mode need be where a member's band peaks. The other methods' modes are matched to those. Anharmonicity, which these values lack, lowers a stretch of H by about 4%, or more if it's hydrogen-bonded. Against 27 measured bands of groups on oxides and nitrides, mostly as powders or films, r²SCAN+rVV10's wavenumbers (with anharmonicity for stretches of H, and otherwise harmonic) are a median 1.5% off, or 27 cm⁻¹, with 11 too high. 25 are within 6%, and the worst is 9% off. Of 24 differences of 20 cm⁻¹ or more between like bands, 19 have the right sign, and their median error is 60%. 2 more measured bands couldn't be matched with a calculated one. 1 hadn't finished, and couldn't turn the verdict. That missed our marks, which were a median of 2.5%, nine in ten within 6%, four signs in five, and differences to 50%."], "members": [{"member": "Me", "note": "Here it's the mean C–H stretch of CH₃ on Si.", "r²SCAN+rVV10": 3067.0, "rev-vdW-DF2": 2983.0, "PBEsol": 3005.0}, {"member": "NMe₂", "note": "Here it's the mean C–H stretch of CH₃ on Si.", "r²SCAN+rVV10": 3072.0, "rev-vdW-DF2": 2990.0, "PBEsol": 3011.0}], "agreement": {"margin": 10.0, "all methods": {"on_each_member's_sign": {"agree": 2, "disagree": 0}, "on_each_pair's_order": {"agree": 0, "disagree": 0, "too_close_to_tell": 1}}, "rev-vdW-DF2 against r²SCAN+rVV10": {"on_each_member's_sign": {"agree": 2, "disagree": 0}, "on_each_pair's_order": {"agree": 0, "disagree": 0, "too_close_to_tell": 1}, "mean_difference": -83.0, "mean_absolute_difference_as_percent_of_the_mean_size": 2.7, "mean_absolute_difference_in_changes_between_members_as_percent_of_their_mean_size": null}, "PBEsol against r²SCAN+rVV10": {"on_each_member's_sign": {"agree": 2, "disagree": 0}, "on_each_pair's_order": {"agree": 0, "disagree": 0, "too_close_to_tell": 1}, "mean_difference": -61.5, "mean_absolute_difference_as_percent_of_the_mean_size": 2.0, "mean_absolute_difference_in_changes_between_members_as_percent_of_their_mean_size": null}}}, {"quantity": "the harmonic wavenumber of the highest heavy-atom stretch of CH₃ on N, after the step, in cm⁻¹", "methods_and_checks": ["Plane-wave PAW DFT on slabs in VASP 6.6.1, with each method's force constants at its own minimum, for the atoms around the named group alone. In the quantity's name, M stands for an added group's central atom, A for one of the face's own atoms other than C, N, O or a chalcogen, and Hal for a halogen. A mean is over r²SCAN+rVV10's modes of that motion, by our code's assignment, whatever their phase or intensity, so neither it nor a highest mode need be where a member's band peaks. The other methods' modes are matched to those. Anharmonicity, which these values lack, lowers a stretch of H by about 4%, or more if it's hydrogen-bonded. Against 27 measured bands of groups on oxides and nitrides, mostly as powders or films, r²SCAN+rVV10's wavenumbers (with anharmonicity for stretches of H, and otherwise harmonic) are a median 1.5% off, or 27 cm⁻¹, with 11 too high. 25 are within 6%, and the worst is 9% off. Of 24 differences of 20 cm⁻¹ or more between like bands, 19 have the right sign, and their median error is 60%. 2 more measured bands couldn't be matched with a calculated one. 1 hadn't finished, and couldn't turn the verdict. That missed our marks, which were a median of 2.5%, nine in ten within 6%, four signs in five, and differences to 50%."], "members": [{"member": "Me", "r²SCAN+rVV10": 1206.0, "rev-vdW-DF2": 1179.0, "PBEsol": 1211.0}, {"member": "NMe₂", "r²SCAN+rVV10": 1152.0, "rev-vdW-DF2": 1123.0, "PBEsol": 1137.0}], "agreement": {"margin": 10.0, "all methods": {"on_each_member's_sign": {"agree": 2, "disagree": 0}, "on_each_pair's_order": {"agree": 1, "disagree": 0}}, "rev-vdW-DF2 against r²SCAN+rVV10": {"on_each_member's_sign": {"agree": 2, "disagree": 0}, "on_each_pair's_order": {"agree": 1, "disagree": 0}, "mean_difference": -28.0, "mean_absolute_difference_as_percent_of_the_mean_size": 2.4, "mean_absolute_difference_in_changes_between_members_as_percent_of_their_mean_size": 3.7}, "PBEsol against r²SCAN+rVV10": {"on_each_member's_sign": {"agree": 2, "disagree": 0}, "on_each_pair's_order": {"agree": 1, "disagree": 0}, "mean_difference": -5.0, "mean_absolute_difference_as_percent_of_the_mean_size": 0.8, "mean_absolute_difference_in_changes_between_members_as_percent_of_their_mean_size": 37.0}}}, {"quantity": "the harmonic wavenumber of the mean umbrella of CH₃ on N, after the step, in cm⁻¹", "methods_and_checks": ["Plane-wave PAW DFT on slabs in VASP 6.6.1, with each method's force constants at its own minimum, for the atoms around the named group alone. In the quantity's name, M stands for an added group's central atom, A for one of the face's own atoms other than C, N, O or a chalcogen, and Hal for a halogen. A mean is over r²SCAN+rVV10's modes of that motion, by our code's assignment, whatever their phase or intensity, so neither it nor a highest mode need be where a member's band peaks. The other methods' modes are matched to those. Anharmonicity, which these values lack, lowers a stretch of H by about 4%, or more if it's hydrogen-bonded. Against 27 measured bands of groups on oxides and nitrides, mostly as powders or films, r²SCAN+rVV10's wavenumbers (with anharmonicity for stretches of H, and otherwise harmonic) are a median 1.5% off, or 27 cm⁻¹, with 11 too high. 25 are within 6%, and the worst is 9% off. Of 24 differences of 20 cm⁻¹ or more between like bands, 19 have the right sign, and their median error is 60%. 2 more measured bands couldn't be matched with a calculated one. 1 hadn't finished, and couldn't turn the verdict. That missed our marks, which were a median of 2.5%, nine in ten within 6%, four signs in five, and differences to 50%."], "members": [{"member": "Me", "r²SCAN+rVV10": 1449.0, "rev-vdW-DF2": 1409.0, "PBEsol": 1384.0}, {"member": "NMe₂", "r²SCAN+rVV10": 1448.0, "rev-vdW-DF2": 1410.0, "PBEsol": 1383.0}], "agreement": {"margin": 10.0, "all methods": {"on_each_member's_sign": {"agree": 2, "disagree": 0}, "on_each_pair's_order": {"agree": 0, "disagree": 0, "too_close_to_tell": 1}}, "rev-vdW-DF2 against r²SCAN+rVV10": {"on_each_member's_sign": {"agree": 2, "disagree": 0}, "on_each_pair's_order": {"agree": 0, "disagree": 0, "too_close_to_tell": 1}, "mean_difference": -39.0, "mean_absolute_difference_as_percent_of_the_mean_size": 2.7, "mean_absolute_difference_in_changes_between_members_as_percent_of_their_mean_size": null}, "PBEsol against r²SCAN+rVV10": {"on_each_member's_sign": {"agree": 2, "disagree": 0}, "on_each_pair's_order": {"agree": 0, "disagree": 0, "too_close_to_tell": 1}, "mean_difference": -65.0, "mean_absolute_difference_as_percent_of_the_mean_size": 4.5, "mean_absolute_difference_in_changes_between_members_as_percent_of_their_mean_size": null}}}, {"quantity": "the harmonic wavenumber of the mean umbrella of CH₃ on M, after the step, in cm⁻¹", "methods_and_checks": ["Plane-wave PAW DFT on slabs in VASP 6.6.1, with each method's force constants at its own minimum, for the atoms around the named group alone. In the quantity's name, M stands for an added group's central atom, A for one of the face's own atoms other than C, N, O or a chalcogen, and Hal for a halogen. A mean is over r²SCAN+rVV10's modes of that motion, by our code's assignment, whatever their phase or intensity, so neither it nor a highest mode need be where a member's band peaks. The other methods' modes are matched to those. Anharmonicity, which these values lack, lowers a stretch of H by about 4%, or more if it's hydrogen-bonded. Against 27 measured bands of groups on oxides and nitrides, mostly as powders or films, r²SCAN+rVV10's wavenumbers (with anharmonicity for stretches of H, and otherwise harmonic) are a median 1.5% off, or 27 cm⁻¹, with 11 too high. 25 are within 6%, and the worst is 9% off. Of 24 differences of 20 cm⁻¹ or more between like bands, 19 have the right sign, and their median error is 60%. 2 more measured bands couldn't be matched with a calculated one. 1 hadn't finished, and couldn't turn the verdict. That missed our marks, which were a median of 2.5%, nine in ten within 6%, four signs in five, and differences to 50%."], "members": [{"member": "Me", "note": "Here it's the mean umbrella of CH₃ on Si.", "r²SCAN+rVV10": 1279.0, "rev-vdW-DF2": 1245.0, "PBEsol": 1223.0}, {"member": "NMe₂", "note": "Here it's the mean umbrella of CH₃ on Si.", "r²SCAN+rVV10": 1276.0, "rev-vdW-DF2": 1248.0, "PBEsol": 1239.0}], "agreement": {"margin": 10.0, "all methods": {"on_each_member's_sign": {"agree": 2, "disagree": 0}, "on_each_pair's_order": {"agree": 0, "disagree": 0, "too_close_to_tell": 1}}, "rev-vdW-DF2 against r²SCAN+rVV10": {"on_each_member's_sign": {"agree": 2, "disagree": 0}, "on_each_pair's_order": {"agree": 0, "disagree": 0, "too_close_to_tell": 1}, "mean_difference": -31.0, "mean_absolute_difference_as_percent_of_the_mean_size": 2.4, "mean_absolute_difference_in_changes_between_members_as_percent_of_their_mean_size": null}, "PBEsol against r²SCAN+rVV10": {"on_each_member's_sign": {"agree": 2, "disagree": 0}, "on_each_pair's_order": {"agree": 0, "disagree": 0, "too_close_to_tell": 1}, "mean_difference": -46.5, "mean_absolute_difference_as_percent_of_the_mean_size": 3.6, "mean_absolute_difference_in_changes_between_members_as_percent_of_their_mean_size": null}}}, {"quantity": "the harmonic wavenumber of the highest heavy-atom stretch of CH₃ on M, after the step, in cm⁻¹", "methods_and_checks": ["Plane-wave PAW DFT on slabs in VASP 6.6.1, with each method's force constants at its own minimum, for the atoms around the named group alone. In the quantity's name, M stands for an added group's central atom, A for one of the face's own atoms other than C, N, O or a chalcogen, and Hal for a halogen. A mean is over r²SCAN+rVV10's modes of that motion, by our code's assignment, whatever their phase or intensity, so neither it nor a highest mode need be where a member's band peaks. The other methods' modes are matched to those. Anharmonicity, which these values lack, lowers a stretch of H by about 4%, or more if it's hydrogen-bonded. Against 27 measured bands of groups on oxides and nitrides, mostly as powders or films, r²SCAN+rVV10's wavenumbers (with anharmonicity for stretches of H, and otherwise harmonic) are a median 1.5% off, or 27 cm⁻¹, with 11 too high. 25 are within 6%, and the worst is 9% off. Of 24 differences of 20 cm⁻¹ or more between like bands, 19 have the right sign, and their median error is 60%. 2 more measured bands couldn't be matched with a calculated one. 1 hadn't finished, and couldn't turn the verdict. That missed our marks, which were a median of 2.5%, nine in ten within 6%, four signs in five, and differences to 50%."], "members": [{"member": "Me", "note": "Here it's the highest heavy-atom stretch of CH₃ on Si.", "r²SCAN+rVV10": 768.0, "rev-vdW-DF2": 747.0, "PBEsol": 750.0}, {"member": "NMe₂", "note": "Here it's the highest heavy-atom stretch of CH₃ on Si.", "r²SCAN+rVV10": 807.0, "rev-vdW-DF2": 790.0, "PBEsol": 792.0}], "agreement": {"margin": 10.0, "all methods": {"on_each_member's_sign": {"agree": 2, "disagree": 0}, "on_each_pair's_order": {"agree": 1, "disagree": 0}}, "rev-vdW-DF2 against r²SCAN+rVV10": {"on_each_member's_sign": {"agree": 2, "disagree": 0}, "on_each_pair's_order": {"agree": 1, "disagree": 0}, "mean_difference": -19.0, "mean_absolute_difference_as_percent_of_the_mean_size": 2.4, "mean_absolute_difference_in_changes_between_members_as_percent_of_their_mean_size": 10.3}, "PBEsol against r²SCAN+rVV10": {"on_each_member's_sign": {"agree": 2, "disagree": 0}, "on_each_pair's_order": {"agree": 1, "disagree": 0}, "mean_difference": -16.5, "mean_absolute_difference_as_percent_of_the_mean_size": 2.1, "mean_absolute_difference_in_changes_between_members_as_percent_of_their_mean_size": 7.7}}}, {"quantity": "the harmonic wavenumber of the highest heavy-atom stretch of O on A and M, after the step, in cm⁻¹", "methods_and_checks": ["Plane-wave PAW DFT on slabs in VASP 6.6.1, with each method's force constants at its own minimum, for the atoms around the named group alone. In the quantity's name, M stands for an added group's central atom, A for one of the face's own atoms other than C, N, O or a chalcogen, and Hal for a halogen. A mean is over r²SCAN+rVV10's modes of that motion, by our code's assignment, whatever their phase or intensity, so neither it nor a highest mode need be where a member's band peaks. The other methods' modes are matched to those. Anharmonicity, which these values lack, lowers a stretch of H by about 4%, or more if it's hydrogen-bonded. Against 27 measured bands of groups on oxides and nitrides, mostly as powders or films, r²SCAN+rVV10's wavenumbers (with anharmonicity for stretches of H, and otherwise harmonic) are a median 1.5% off, or 27 cm⁻¹, with 11 too high. 25 are within 6%, and the worst is 9% off. Of 24 differences of 20 cm⁻¹ or more between like bands, 19 have the right sign, and their median error is 60%. 2 more measured bands couldn't be matched with a calculated one. 1 hadn't finished, and couldn't turn the verdict. That missed our marks, which were a median of 2.5%, nine in ten within 6%, four signs in five, and differences to 50%."], "members": [{"member": "Me", "note": "Here it's the highest heavy-atom stretch of O on two Si.", "r²SCAN+rVV10": 1125.0, "rev-vdW-DF2": 1086.0, "PBEsol": 1093.0}, {"member": "NMe₂", "note": "Here it's the highest heavy-atom stretch of O on two Si.", "r²SCAN+rVV10": 1107.0, "rev-vdW-DF2": 1069.0, "PBEsol": 1082.0}], "agreement": {"margin": 10.0, "all methods": {"on_each_member's_sign": {"agree": 2, "disagree": 0}, "on_each_pair's_order": {"agree": 1, "disagree": 0}}, "rev-vdW-DF2 against r²SCAN+rVV10": {"on_each_member's_sign": {"agree": 2, "disagree": 0}, "on_each_pair's_order": {"agree": 1, "disagree": 0}, "mean_difference": -38.5, "mean_absolute_difference_as_percent_of_the_mean_size": 3.4, "mean_absolute_difference_in_changes_between_members_as_percent_of_their_mean_size": 5.6}, "PBEsol against r²SCAN+rVV10": {"on_each_member's_sign": {"agree": 2, "disagree": 0}, "on_each_pair's_order": {"agree": 1, "disagree": 0}, "mean_difference": -28.5, "mean_absolute_difference_as_percent_of_the_mean_size": 2.6, "mean_absolute_difference_in_changes_between_members_as_percent_of_their_mean_size": 38.9}}}]}